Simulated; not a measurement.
{"step": "Ir(EtCp)* + H* → Ir* + EtCpH*", "abbreviations": {"EtCpH": "1-ethylcyclopentadiene, C7H10", "EtCp": "ethylcyclopentadienyl, C7H9"}, "face": "Ir(100)", "about": "Part of a network of reactions for the thermal atomic layer deposition of Ir on itself. The slab was cut from the crystal at rev-vdW-DF2's lattice (a = 3.859 Å), and is 7.7 Å thick, with its lowest 60% of atoms held. In rev-vdW-DF2 its surface energy is 22% above that of the lowest face that was tried, (111). In rev-vdW-DF2's tests of this slab with Cl, CO and an adatom, a finer k-mesh than the energies' moved an energy of adsorption by up to 0.009 eV (0.5%), a wider cell (where the site was the same) by 0.02 eV (0.9%), and more held layers by 0.06 eV (3.3%), where the percentages are of those energies' mean size. This face is as it was cut. A real clean Ir(100) takes on a denser, nearly hexagonal top layer, which many adsorbates undo, and which wasn't calculated.", "method": "Plane-wave PAW DFT in our DFT code. rev-vdW-DF2 made the structures and vibrations, from starts that learned potentials proposed, and r²SCAN+rVV10, optB88-vdW and RPBE are single points on those structures. optB88-vdW is close kin to rev-vdW-DF2, so their agreement shows little, and RPBE has no dispersion, so it binds large fragments too weakly. A star marks what is adsorbed. Each fragment is alone in its cell on a clean face, where a film that grows is crowded and rough. Energies are electronic, with no zero-point energy unless they say so. The slab is Ir80, with its lowest 48 atoms held, in a cell of 1.19 nm² by 27.5 Å, with a dipole correction. Its k-mesh is 2×2 shifted for structures and 3×3 shifted for energies, which are extrapolated from a Gaussian smearing of 0.2 eV. Each energy had a search for lower electronic states. rev-vdW-DF2's also tested for a magnet, and the other methods have spin only where it found one. Wavenumbers are with the slab held still, so by the reduced mass the stretch of a bond to one of its atoms is too low, by up to about half where that atom is much the lighter. Reactants and products are each at their lowest found, and apart, from runs that aren't among those timed here. Atoms count as bonded within 1.22 times the sum of their covalent radii plus 0.1 Å, and hollows of different stacking aren't told apart.", "search": "The learned potential PET-MAD began 64 scans, and refined the lowest. Another learned potential climbed from 32 copies of the lowest tops. DFT tried 2 of the lowest paths, and a lower one may exist. Moves between sites and conformers are taken to be faster than the step. One calculator jumped between all these structures, which is the likely cause of any warning on its trajectory's energy.", "known_errors": ["Against 15 barriers of small molecules on Ru, Rh, Ir and NiAl, derived from measurements (three are those of functionals that match molecular beams, one of them RPBE), the mean absolute error was 0.41 eV (46% of the mean size) in rev-vdW-DF2, 0.50 (55%) in r²SCAN+rVV10, 0.35 (39%) in optB88-vdW and 0.16 (18%) in RPBE. On average rev-vdW-DF2 put the 7 from the gas 0.56 eV (77%) too low, the 5 splittings on the surface 0.29 eV (31%) too low and the 3 recombinations 0.28 eV (22%) too high. In rev-vdW-DF2, 29 differences between them of over 0.2 eV (0.87 on average) were 58% off, and 86% had the right sign. So rev-vdW-DF2 missed our pass mark (0.2 eV and 25%, with differences under 50% off and 85% right in sign). RPBE met it. Trends between faces are barely tested. No measured case had a halogen, a precursor or a large ligand, or was on Mo or a silicide.", "In all 26 whole reactions that were checked against tabulated enthalpies (of metal halides, carbonyls and RuO₄), all four methods put the way from the gaseous precursor to the film too far uphill, by a mean 1.6 to 1.9 eV a molecule (47% to 57% of the mean size). Their spread doesn't show this error, and how it's shared among the steps is unknown.", "A random 162 steps were searched again on PET-MAD alone, about three times as hard and from another seed. In rev-vdW-DF2 its top was over 0.1 eV lower (about 14% of a typical barrier) in 24, and that much higher in 11. Only 10 of the lower ones were converged saddles that lead to the products, and those were at most 0.5 eV lower.", "As a test of the program alone, VASP made r²SCAN+rVV10 single points on the same structures for 1099 steps of smaller fragments without spin. Its barriers differed from our DFT code's by a mean 0.004 eV (0.6% of their mean size), and by at most 0.03."], "outcome": "On the lowest proposed path DFT couldn't converge this step's saddle, so the barrier is only an estimate, which may be too high or too low. The top is no stationary point: DFT relaxed it with its reacting coordinates held where PET-MAD's path was highest, and with springs on any other bond within the adsorbate that was about to part. Its distances from the slab were held too, as a first relaxation slid away from that point or was otherwise unsound. ", "reaction_energy_eV": {"rev-vdW-DF2": 0.69, "r²SCAN+rVV10": 0.85, "optB88-vdW": 0.67, "RPBE": 1.27, "range": "0.60 eV, 69% of their mean size (0.18 eV without RPBE)", "signs": "agree"}, "in_rev-vdW-DF2": {"apart": {"Ir(EtCp)*": "Ir to 4 Ir", "H*": "H to 2 Ir", "Ir*": "Ir to 4 Ir", "EtCpH*": "C to 1 Ir (×4)"}, "at_the_top": {"bonds_to_the_slab_Å": {"Ir1–Ir(s)": [2.5, 2.5, 2.56, 2.57], "H8–Ir(s)": [1.97]}, "own_bonds_Å": {"C2–C6": 1.52, "C6–H8": 1.15, "C6–C9": 1.49, "C9–C10": 1.51, "C10–C12": 1.5, "C12–C14": 1.36, "C9–C16": 1.39, "C14–C16": 1.45}, "bader_charge_e": 0.05, "bader_charges_e": {"Ir1": -0.13, "C2": 0.01, "C6": 0.03, "C9": -0.04, "C10": 0.01, "C12": -0.03, "C14": -0.03, "C16": -0.07}, "work_function_eV": {"clean": 5.81, "with_it": 4.59}, "d_band_centre_of_the_bonded_atoms_when_clean_eV": -2.02, "largest_move_of_a_slab_atom_Å": 0.09, "wavenumbers_cm-1": "61i 6 27 53 67 92 95 99 131 152 187 214 259 311 418 504 584 648 680 798 825 847 854 897 939 950 986 1004 1051 1080 1089 1118 1174 1207 1257 1276 1290 1329 1346 1357 1430 1433 1451 1529 2341 2912 2922 2924 2948 2977 3007 3060 3075 3130", "structure_Å": "Ir1 0.00 0.00 1.67; C2 3.79 -6.43 3.29; H3 3.18 -7.13 2.70; H4 4.85 -6.67 3.11; H5 3.58 -6.60 4.36; C6 3.51 -4.99 2.90; H7 4.12 -4.29 3.51; H8 3.94 -4.81 1.86; C9 2.08 -4.56 2.95; C10 0.96 -5.36 3.57; H11 1.29 -5.82 4.52; C12 -0.13 -4.35 3.77; H13 -1.11 -4.59 4.18; C14 0.27 -3.15 3.28; H15 -0.33 -2.23 3.26; C16 1.63 -3.26 2.78; H17 2.27 -2.41 2.51; H18 0.64 -6.19 2.92; Ir(s) -1.37 -1.47 0.06; Ir(s) -1.39 1.31 0.07; Ir(s) 1.39 -1.46 0.08; Ir(s) 1.42 1.31 0.08; Ir(s) 4.13 -4.17 0.00"}}, "run_times": ["a search for a fragment's poses with the learned potential PET-MAD (97 atoms): 879 s on 16 vCPUs (AMD EPYC).", "a search for a step's saddles with the learned potential PET-MAD (98 atoms): 5,575 s on 16 vCPUs (AMD EPYC).", "rev-vdW-DF2 search for a saddle and its ends in our DFT code, with the learned potential PET-MAD choosing the steps (98 atoms): 10,244 s on 16 vCPUs (Intel Xeon).", "rev-vdW-DF2 relaxation of a slab in our DFT code (80 atoms): 58 s on 16 vCPUs (Intel Xeon).", "rev-vdW-DF2 single point on a slab in our DFT code, with a search for lower electronic states, 3 runs (80 to 98 atoms): 70 to 650 s each on 16 vCPUs (AMD EPYC, Intel Xeon).", "r²SCAN+rVV10 single point on a slab in our DFT code, with a search for lower electronic states, 2 runs (80 to 98 atoms): 261 to 301 s each on 16 vCPUs (AMD EPYC).", "optB88-vdW single point on a slab in our DFT code, with a search for lower electronic states, 2 runs (80 to 98 atoms): 65 to 216 s each on 16 vCPUs (AMD EPYC, Intel Xeon).", "RPBE single point on a slab in our DFT code, with a search for lower electronic states, 2 runs (80 to 98 atoms): 49 to 58 s each on 16 vCPUs (AMD EPYC).", "searches for saddles and their ends with a learned potential, and not DFT (98 atoms): 15 s on one shared H100.", "rev-vdW-DF2 relaxation of a held top in our DFT code, with the learned potential PET-MAD choosing the steps (98 atoms): 129 s on 16 vCPUs (AMD EPYC).", "rev-vdW-DF2 force constants of an adsorbate by finite differences in our DFT code, 3 runs (98 atoms): 865 to 1,203 s each on 16 vCPUs (AMD EPYC, Intel Xeon)."]}